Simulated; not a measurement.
{"formula": "Mg3(OH)2F4", "space_group": "Pnnm", "property": "band gap", "method": {"name": "HSE06, without phonons or spin–orbit coupling, but for the values that name the coupling", "program": "dft"}, "structure": {"cell": {"a": 4.59, "b": 5.222, "c": 8.684}, "sites": [["Mg", "2a", 0, 0, 0], ["Mg", "4f", 0, 0.5, 0.181], ["O", "4g", 0.2158, 0.3326, 0], ["H", "4g", 0.4238, 0.3116, 0], ["F", "8h", 0.2426, 0.8312, 0.1653]], "relaxed_in": "r²SCAN", "starting_structure": "a guess, made by putting other elements into another crystal's structure, and relaxing or resizing it with learned potentials"}, "values": {"band_gap_eV": 7.86, "gap_type": "direct", "valence_top_at": "Γ", "conduction_bottom_at": "Γ", "least_direct_gap_eV": 7.86, "band_gap_with_spin_orbit_eV": 7.86}, "ground_state": {"method": "r²SCAN", "program": "dft", "energy_above_hull_meV_per_atom": 0, "band_gap_eV": 6.65, "magnetic_order": "none"}, "notes_on_the_results": {"notes": ["Spin–orbit coupling doesn't change the gap in r²SCAN on this structure, and so is taken not to change HSE06's."], "on_the_method": {"known_error": "In our tests on 19 crystals other than halides to which it gave over 6 eV, HSE06 missed the measured gap, mostly an edge of absorption, by 0.65 eV on average, and was usually too narrow."}}, "run_times": {"this_property": ["HSE06 single point with band energies (22 atoms, 24 k-points, bands at 5 k-points): 12 s on 16 vCPUs (AMD EPYC).", "r²SCAN+SOC single point with band energies (22 atoms, 48 k-points, with a search for the band edges over many further k-points): 9 s on 16 vCPUs (AMD EPYC).", "Together these used 5.6 vCPU-minutes.", "Of these, the runs added for a study of the band edges with spin–orbit coupling (methods run: r²SCAN+SOC) used 2.4 vCPU-minutes.", "A calculation may also rest on runs that weren't added for it."]}}